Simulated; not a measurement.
{"formula": "BaSrTiS4", "space_group": "P2_1/m", "property": "band gap", "method": {"name": "HSE06, without phonons or spin–orbit coupling, but for the values that name the coupling", "program": "dft", "known_error": "In our tests on 150 semiconductors to which it gave 1 to 4 eV, HSE06 missed the measured gap by 0.3 eV on average, and was up to about 1 eV too narrow in ionic ones."}, "notes": ["HSE06's band edges were sought on its k-mesh, at points where the ground state's bands lie at or near their edges, and where its own levels pointed to a narrower gap. So a place that symmetry doesn't fix is usually taken from those bands, and is only rough.", "Coordinates of k are in the reciprocal axes of the conventional cell."], "structure": {"cell": {"a": 6.799, "b": 6.709, "c": 8.652, "beta": 108.51}, "sites": [["Ba", "2e", 0.2219, 0.25, 0.4296], ["Sr", "2e", 0.2805, 0.25, 0.9515], ["Ti", "2e", 0.7203, 0.25, 0.8062], ["S", "2e", 0.902, 0.25, 0.0715], ["S", "2e", 0.9188, 0.25, 0.6399], ["S", "4f", 0.503, 0.0059, 0.2508]], "relaxed_in": "r²SCAN+rVV10", "starting_structure": "a calculated one from the Alexandria database"}, "values": {"band_gap_eV": 3.13, "gap_type": "indirect, but nearly direct", "valence_top_at": "near k = (0.27, 0, 0.03)", "conduction_bottom_at": "zone-boundary point k = (0.5, 0, 0)", "least_direct_gap_eV": 3.15, "least_direct_gap_at": "zone-boundary point k = (0.5, 0, 0)", "band_gap_with_spin_orbit_eV": 3.13}, "ground_state": {"method": "r²SCAN+rVV10", "program": "dft", "energy_above_hull_meV_per_atom": 20, "band_gap_eV": 2.5, "magnetic_order": "none"}, "notes_on_the_results": {"notes": ["At their nearest, the two edges' k-points lie 0.21 Å⁻¹ apart.", "Spin–orbit coupling doesn't change the gap in r²SCAN on this structure, and so is taken not to change HSE06's."]}, "run_times": {"this_property": ["HSE06 single point with band energies (14 atoms, 24 k-points, bands at 6 k-points): 24 s on 16 vCPUs (AMD EPYC).", "r²SCAN single point, 2 runs (14 atoms): 10 s (24 k-points) and 26 s (96 k-points) on 4 vCPUs (AMD EPYC).", "r²SCAN single point with band energies (14 atoms, 24 k-points, bands at 85 k-points): 18 s on 16 vCPUs (AMD EPYC).", "r²SCAN single point with band energies, 2 runs (14 atoms, 24 k-points): 13 s (bands at 10 k-points) and 18 s (bands at 28 k-points) on 4 vCPUs (AMD EPYC).", "r²SCAN+SOC single point with band energies (14 atoms, 24 k-points, with a search for the band edges over many further k-points): 23 s on 16 vCPUs (AMD EPYC).", "Together these used 22 vCPU-minutes.", "Of these, the runs added for a study of the band edges with spin–orbit coupling (methods run: r²SCAN, r²SCAN+SOC) used 15 vCPU-minutes.", "A calculation may also rest on runs that weren't added for it."]}}